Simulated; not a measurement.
{"formula": "InAs3O9", "space_group": "Cc", "property": "piezoelectric response", "method": {"name": "r²SCAN, from the Berry phases and stresses of strained cells, the Born charges and the vibrations at Γ, at 0 K", "program": "dft", "known_error": "In our tests of r²SCAN on three crystals like wurtzite, d₃₃ was 2 to 20% from the measured one, and a soft crystal's coefficients, or those whose electrons' and atoms' parts largely cancel, can be much further off."}, "notes": ["The coefficients are the independent ones of one domain, in Voigt's notation, with x along a and y in the plane of a and b. e is for a held strain, and d for a free crystal. Both change sign in the inverted crystal.", "The remaining notes are on the crystal's structure and ground state.", "The gap in r²SCAN is typically 20 to 30% too narrow, by our tests."], "structure": {"cell": {"a": 14.085, "b": 6.863, "c": 10.037, "beta": 128.02}, "sites": [["In", "4a", 0, 0.2338, 0], ["As", "4a", 0.1374, 0.4209, 0.8239], ["As", "4a", 0.2591, 0.0596, 0.7786], ["As", "4a", 0.3616, 0.393, 0.6772], ["O", "4a", 0.0302, 0.3335, 0.8267], ["O", "4a", 0.0985, 0.4853, 0.1458], ["O", "4a", 0.1301, -0.0002, 0.0969], ["O", "4a", 0.2202, 0.4024, 0.4793], ["O", "4a", 0.2457, 0.2408, 0.8896], ["O", "4a", 0.3417, 0.1062, 0.423], ["O", "4a", 0.3522, 0.161, 0.7378], ["O", "4a", 0.3628, 0.4449, 0.2987], ["O", "4a", 0.4773, 0.3903, 0.6751]], "relaxed_in": "r²SCAN", "starting_structure": "a calculated one from the Alexandria database"}, "values": {"largest_longitudinal_e_C_per_m2": 0.28, "largest_longitudinal_d_pC_per_N": 7.6, "largest_shear_d_pC_per_N": 11.4, "size_of_hydrostatic_d_pC_per_N": 3.6, "largest_longitudinal_g_mV_m_per_N": 132, "largest_thickness_coupling_k2_percent": 2.7, "largest_shear_thickness_coupling_k2_percent": 4.4, "largest_clamped_film_e31f_C_per_m2": 0.31, "largest_harvesting_figure_GPa": 1.6, "e_C_per_m2": {"e11": -0.06, "e12": -0.11, "e13": -0.12, "e15": -0.03, "e24": 0.23, "e26": 0.03, "e31": -0.04, "e32": 0.19, "e33": -0.14, "e35": -0.16}, "d_pC_per_N": {"d11": -0.2, "d12": -0.6, "d13": -1.9, "d15": -1.9, "d24": 8.0, "d26": 0.6, "d31": -2.5, "d32": 4.6, "d33": -4.5, "d35": -8.0}, "elastic_constants_GPa": {"C11": 86.9, "C12": 39.1, "C13": 19.2, "C22": 86.1, "C23": 27.9, "C33": 54.1, "C44": 28.5, "C55": 23.4, "C66": 36.3, "C15": -10.2, "C25": -2.2, "C35": -3.6, "C46": 0.3}}, "ground_state": {"method": "r²SCAN", "program": "dft", "energy_above_hull_meV_per_atom": 22, "magnetic_order": "none"}, "notes_on_the_results": {"notes": ["The longitudinal e is largest in size along (x, y, z) = (0.54, 0.00, 0.84), at −0.28 C/m². Of that, +0.16 comes from the electrons with the atoms held, and −0.44 from the atoms' shifts.", "A plate's most nearly longitudinal thickness vibration has a coupling k² of up to 2.7%, with the plate's normal along (x, y, z) = (0.52, 0.00, 0.86). Along it, the static permittivity with the cell held is 6.3, and the stiffness against stretching is 52 GPa. A shear thickness vibration's k² is up to 4.4%, with the normal along (x, y, z) = (0.28, 0.44, 0.85). Its motion is along (x, y, z) = (−0.54, 0.71, −0.45), with an e of 0.23 C/m² in size and a stiffness at zero field of 20.4 GPa. The static permittivity along that normal is 6.4.", "In a film that its substrate holds in the plane, the transverse coefficient e₃₁,f, which is the charge on its faces for a stretch in the plane, is up to 0.31 C/m² in size, with the film's normal along (x, y, z) = (0.21, 0.80, 0.57). With that normal, e₃₁,f is −0.31 C/m² for a stretch along (x, y, z) = (0.40, −0.60, 0.69), against −0.07 for one across that. Of the −0.31, +0.22 comes from the electrons with the atoms held, and −0.53 from the atoms' shifts. The harvesting figure e₃₁,f²/ε is up to 1.6 GPa, with the normal along (x, y, z) = (0.21, 0.79, 0.57), where the film's relative permittivity is 6.9.", "In size, the largest longitudinal d is 7.6 pC/N, along (x, y, z) = (0.50, 0.00, 0.87). The largest voltage coefficient g of a plate with electrodes on its faces, which is d over the free crystal's permittivity, both along its normal, is 132 mV m/N, along (x, y, z) = (0.50, 0.00, 0.87). The largest shear coefficient of any cut is 11.4 pC/N in size, with the field along (x, y, z) = (0.20, 0.49, 0.85), and the shear in a plane that contains the field. The hydrostatic coefficient, which is the polarisation that an equal pressure on all sides gives, is 3.6 pC/N in size."]}, "run_times": {"this_property": ["r²SCAN DFPT Γ-point phonons, permittivity and Born charges with their ground state (26 atoms, 30 k-points, further k-points of its own for the field's response): 3.2 min on 16 vCPUs (Intel Xeon).", "r²SCAN single point with Berry-phase polarisation, 9 runs (26 atoms, 4×4×4 k-mesh): 13 to 46 s each on 16 vCPUs, summing to 3.8 min.", "Together these used 1.9 vCPU-hours."]}}